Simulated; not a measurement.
{"formula": "In3Sn2Bi2", "space_group": "Immm", "property": "orbital make-up of the electronic states", "method": {"name": "r²SCAN+rVV10, with Löwdin's projections of the states", "program": "our DFT code", "known_error": "In our tests on 61 crystals, our DFT code and VASP agreed within 0.05 eV on a centre and 1 point on a share nine times in ten, but another choice of orbitals often changes a share by 10 to 60% of itself, and typically moves a centre by 0.1 eV, or by 0.3 for an early metal's d and 0.7 for a metal's p."}, "notes": ["Our DFT code projects the states on free atoms' orbitals, made orthogonal by Löwdin's method, and our own script averages over energy, so counts and shares are approximate.", "A shell's centre is the mean energy of the middle 80% of its filled states, over all its element's atoms, and its marks are the means around their 10% and 90% points. Its count includes its share of the bonds, so a formally empty shell has one too.", "Energies are from the Fermi level, and states are counted down to −17 eV. A shell may have gaps between its marks, so its centre is a mean and needn't be a level. Weight in a distant band can pull a mark far out, and the centre too.", "Densities of states are of both spins, and are converged to about 5%, except beside narrow peaks and in dips. Those at the Fermi level are averaged over about 0.1 eV, so beside a steep edge they take in its tail.", "The rest of the states lies in shells that aren't named, such as most elements' outer s, or in no orbital, as between the atoms.", "These states are calculated without spin–orbit coupling, which would split Bi 6p, In 5p and Sn 5p."], "structure": {"cell": {"a": 3.278, "b": 5.383, "c": 22.522}, "sites": [["In", "2a", 0, 0, 0], ["In", "4j", 0.5, 0, 0.2934], ["Sn", "4i", 0, 0, 0.4327], ["Bi", "4j", 0.5, 0, 0.1476]], "relaxed_in": "r²SCAN+rVV10", "starting_structure": "a calculated one from the Alexandria database"}, "values": {"filled_shells": {"In 5s": {"electrons_per_atom": 1.5, "centre_eV": -4.37, "lower_mark_eV": -7.5, "upper_mark_eV": -1.0}, "In 5p": {"electrons_per_atom": 1.5, "centre_eV": null, "lower_mark_eV": null, "upper_mark_eV": -0.6}, "Sn 5s": {"electrons_per_atom": 1.6, "centre_eV": -6.59, "lower_mark_eV": -9.5, "upper_mark_eV": -2.1}, "Sn 5p": {"electrons_per_atom": 2.3, "centre_eV": -3.05, "lower_mark_eV": -8.1, "upper_mark_eV": -0.6}, "Bi 6s": {"electrons_per_atom": 1.8, "centre_eV": -10.78, "lower_mark_eV": -12.5, "upper_mark_eV": -4.4}, "Bi 6p": {"electrons_per_atom": 3.0, "centre_eV": -3.02, "lower_mark_eV": -7.1, "upper_mark_eV": -0.7}}, "states_at_the_fermi_level_per_eV_per_atom": 0.53, "mean_states_per_eV_per_atom_in_ranges_from_the_fermi_level": {"−1.5 to 0 eV": 0.48, "−0.3 to 0 eV": 0.5, "0 to 0.3 eV": 0.51, "0 to 1.5 eV": 0.51}, "shares_at_the_fermi_level_percent": {"In 5p": 28, "Bi 6p": 25, "Sn 5p": 25, "In 5s": 11, "Sn 5s": 6, "Bi 6s": 2, "the rest": 3}, "states_at_the_fermi_level_per_eV_per_atom_of_its_element": {"In 5s": 0.14, "In 5p": 0.35, "Sn 5s": 0.1, "Sn 5p": 0.46, "Bi 6s": 0.044, "Bi 6p": 0.47}}, "ground_state": {"method": "r²SCAN+rVV10", "program": "our DFT code", "energy_above_hull_meV_per_atom": 111, "magnetic_order": "none"}, "notes_on_the_results": {"notes": ["Part of In 5p lies far down, among the s bands, which pull its lower mark down to −10.6 eV, and can pull its centre too, which comes out at −3.95 eV, so neither is given as a value.", "Within 1.5 eV of the Fermi level the density of states, per eV and atom and averaged over about 0.1 eV, is highest (0.55) at +1.20 eV. Within 1.5 eV of the Fermi level it is lowest (0.44) at −0.45 eV."]}, "run_times": {"this_property": ["Our DFT code, r²SCAN+rVV10 single point with density of states (7 atoms, 11×11×11 k-mesh, 20×20×20 k-mesh for the density of states): 88 s on 16 vCPUs (AMD EPYC)."]}}